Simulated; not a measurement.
{"formula": "LuInF6", "space_group": "Fm-3m", "property": "Bader charges", "method": {"name": "r²SCAN, with Bader's analysis of the density", "program": "our DFT code", "known_error": "In our tests on over 100 crystals, our DFT code's and VASP's mean charges of an element differed by 0.01 e in the median, and by about 0.3 e at most, in perchlorates, where our DFT code's match a calculation with all the electrons."}, "notes": ["A Bader charge is not an oxidation state: in a salt it's usually smaller, and in an alloy it also counts how the atoms share the space.", "Our own script averages the atoms' charges, and gives any maximum of the density on a bond between two like atoms of a non-metal or metalloid to those atoms.", "The remaining notes are on the crystal's structure and ground state.", "The gap of a halide in r²SCAN is typically 25 to 35% too narrow, by our tests."], "structure": {"cell": {"a": 8.401}, "sites": [["Lu", "4a", 0, 0, 0], ["In", "4b", 0.5, 0.5, 0.5], ["F", "24e", 0.2533, 0, 0]], "relaxed_in": "r²SCAN", "starting_structure": "a calculated one, made by putting other elements into a structure from the Materials Project or the Crystallography Open Database and relaxing it with the learned potential PET-OMat"}, "values": {"mean_charges_e": {"Lu": 2.4, "In": 2.26, "F": -0.78}, "mean_basin_volumes_Å3": {"Lu": 11.9, "In": 11.1, "F": 17.3}}, "ground_state": {"method": "r²SCAN", "program": "our DFT code", "energy_above_hull_meV_per_atom": 41, "magnetic_order": "none"}, "notes_on_the_results": {"notes": ["The basins leave out 14% of the cell, where the density is under 0.001 electrons per bohr³."]}, "run_times": {"this_property": ["Our DFT code, r²SCAN single point with Bader charges (8 atoms, 7×7×7 k-mesh): 9 s on 4 vCPUs (Intel Xeon)."]}}